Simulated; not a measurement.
{"formula": "Cu3Ag2Ga8", "space_group": "P2/m", "property": "electric field gradients and quadrupole couplings", "method": {"name": "r²SCAN", "program": "dft", "known_error": "In our tests on 74 crystals, 83 quadrupole couplings of various elements lay typically 10% from the measured ones, and within 25% four times in five, though small ones can be far off."}, "caution": "Some of these results are doubtful; see the notes after them.", "structure": {"cell": {"a": 7.779, "b": 3.875, "c": 7.964, "beta": 116.58}, "sites": [["Cu", "1a", 0, 0, 0], ["Cu", "2n", 0.0414, 0.5, 0.7956], ["Ag", "2m", 0.471, 0, 0.6868], ["Ga", "2m", 0.1938, 0, 0.3467], ["Ga", "2m", 0.2925, 0, 0.9055], ["Ga", "2n", 0.1928, 0.5, 0.5802], ["Ga", "2n", 0.2661, 0.5, 0.1421]], "relaxed_in": "r²SCAN", "starting_structure": "a calculated one from the Alexandria database"}, "values": {"sites": null}, "ground_state": {"method": "r²SCAN", "program": "dft", "energy_above_hull_meV_per_atom": 84, "magnetic_order": "none"}, "notes_on_the_results": {"notes": ["The gradients are for atoms at rest. Vzz is the tensor's principal value of largest size, in 10²¹ V/m², and η its asymmetry. C_Q is the size of eQVzz/h, for ⁶³Cu, which has spin 3/2 and Q = −220 mb (Stone, IAEA, INDC(NDS)-0833, 2021). A site's number counts its element's sites in the structure's order. None is given as a value, since a gradient at Cu didn't settle.", "At Cu1, Vzz = +2.26 at 59° to its shortest bond (to Ga) and η = 0.28, so ⁶³Cu has C_Q = 12.0 MHz and its NQR line at 6.09 MHz. A coarser mesh of k-points changes it by 7%.", "The gradient at Cu2 didn't settle, since its Vzz of about −0.26 changes by 0.14 on a coarser mesh of k-points.", "By Löwdin's projections, Cu1's d orbitals hold 9.72 electrons, and dxy + dx²−y² − (dxz + dyz)/2 − dz² is −0.01, with z along the axis of Vzz. These counts move charge from anions to cations, so they compare only between sites with like neighbours, and to about 0.03 electron. A positive imbalance makes Vzz more positive, but uneven p orbitals, which aren't counted, often outweigh it.", "Vzz at other sites: Ag −3.32, Ga1 −4.85 (with η = 0.99, so of unsure sign), Ga2 −3.44, Ga3 −3.79, Ga4 −2.26 (with η = 0.89, so of unsure sign).", "At another element's site that isn't called unsure, a coarser mesh of k-points may change the gradient by up to a quarter, or by 0.04 × 10²¹ V/m² where it is small."]}, "run_times": {"this_property": ["r²SCAN single point with electric field gradients, 2 runs (13 atoms): 15 s (432 k-points) and 29 s (896 k-points) on 16 vCPUs (AMD EPYC).", "r²SCAN single point (13 atoms, 432 k-points): 22 s on 16 vCPUs (AMD EPYC).", "Together these used 18 vCPU-minutes."]}}